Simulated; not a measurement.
{"formula": "Sr2CuAu4Si3", "space_group": "P-4m2", "property": "Mössbauer parameters", "of": {"nucleus": "197Au"}, "method": {"name": "r²SCAN", "program": "dft", "known_error": "Those of linear gold(I) were 11 to 38% too small, and those of square-planar gold(III) up to 1.9 mm/s off, most of all where the measured one is near zero."}, "notes": ["Spin–orbit coupling is left out, which can move the gradients at and beside Au. In our tests it moved some heavy elements' by next to nothing, and Bi's in Bi₂Se₃ by over half.", "The line was fitted to shifts from −1.47 to +2.45 mm/s, so one outside that range may be further off."], "values": {"sites": {"Au1": {"isomer_shift_mm_per_s": null, "quadrupole_splitting_mm_per_s": -0.39, "Vzz_1e21_V_per_m2": -3.67, "asymmetry": 0, "Vzz_axis": "along c"}, "Au2": {"isomer_shift_mm_per_s": null, "quadrupole_splitting_mm_per_s": -0.35, "Vzz_1e21_V_per_m2": -3.29, "asymmetry": 0, "Vzz_axis": "along c"}, "Au3": {"isomer_shift_mm_per_s": null, "quadrupole_splitting_mm_per_s": 2.33, "Vzz_1e21_V_per_m2": 21.7, "asymmetry": 0.3, "Vzz_axis": "at right angles to c"}}}, "structure": {"cell": {"a": 4.423, "c": 10.146}, "sites": [["Sr", "2g", 0, 0.5, 0.2463], ["Cu", "1a", 0, 0, 0], ["Au", "1c", 0.5, 0.5, 0.5], ["Au", "1d", 0, 0, 0.5], ["Au", "2g", 0, 0.5, 0.8751], ["Si", "1b", 0.5, 0.5, 0], ["Si", "2g", 0, 0.5, 0.6317]], "relaxed_in": "r²SCAN", "starting_structure": "a calculated one from the Alexandria database"}, "ground_state": {"method": "r²SCAN", "program": "dft", "energy_above_hull_meV_per_atom": 47, "magnetic_order": "none"}, "notes_on_the_results": {"notes": ["The parameters are for atoms at rest. Velocities are for the γ ray of 77.3 keV. The splitting has the sign of eQVzz, for the ground level's tabulated quadrupole moment Q of +547 mb (Stone, IAEA, INDC(NDS)-0833, 2021). A site's number counts its element's sites in the structure's order.", "At Au1 the isomer shift comes out as +2.79 mm/s.", "At Au2 the isomer shift comes out as +2.76 mm/s.", "At Au3 the isomer shift comes out as +4.74 mm/s.", "By Löwdin's projections in the DFT code, Au1's d orbitals hold 9.58 electrons, and dxy + dx²−y² − (dxz + dyz)/2 − dz² is +0.01, with z along the axis of Vzz; Au2's d orbitals hold 9.58 electrons, and dxy + dx²−y² − (dxz + dyz)/2 − dz² is +0.02, with z along the axis of Vzz; Au3's d orbitals hold 9.57 electrons, and dxy + dx²−y² − (dxz + dyz)/2 − dz² is −0.07, with z along the axis of Vzz. These counts move charge from anions to cations, so they compare only between sites with like neighbours, and to about 0.03 electron. A positive imbalance makes Vzz more positive, but uneven p orbitals, which aren't counted, often outweigh it.", "The isomer shift is against a source in Pt, from the density at the nucleus by a straight line that is fitted to the measured shifts of 12 sites. It misses those by nearly a fifth of their range, so the shift isn't given as a value."]}, "run_times": {"this_property": ["r²SCAN single point with electric field gradients (10 atoms, 1,960 k-points): 3.2 min on 4 vCPUs (Intel Xeon).", "r²SCAN single point with electric field gradients on a coarser k-mesh as a check (10 atoms, 968 k-points): 94 s on 4 vCPUs (Intel Xeon).", "r²SCAN single point (10 atoms, 432 k-points): 43 s on 4 vCPUs (AMD EPYC).", "Together these used 22 vCPU-minutes."]}}